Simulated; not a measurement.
{"formula": "ScPt2In", "space_group": "P4/mmm", "property": "relaxed structure and formation energy", "method": {"name": "r²SCAN", "program": "our DFT code", "known_error": "On alloys and other crystals with few anions or none in our tests, it missed measured formation enthalpies by 0.05 eV per atom and volumes by 1.5% on average. Its competing phases and elements may have used any of our builds. Put on one zero, their energies agreed within 0.13 meV per atom in nine of ten, but about one magnetic run in fifty ended in another state."}, "notes": ["The values with spin–orbit coupling rest on a further run, with no atom moved. All the others leave it out. In our tests on six compounds, our DFT code and VASP differed by 0.01 eV per atom on average in the coupling's effect on the formation energy.", "The hull is built from a list of measured and predicted phases of these elements, in the same method. Most of those were relaxed by a learned potential and then loosely by DFT, which in a few left the potential's cell as it was.", "In our tests the cohesive energies of 22 transition metals missed by 0.4 eV per atom on average, and a compound carries its elements' errors in proportion.", "The states at the Fermi level are averaged over about 0.1 eV.", "The formation energy is relative to hcp Sc (ferromagnetic in r²SCAN, unlike the real metal; the moments lower that metal by about 40 meV per Sc atom), fcc Pt and tetragonal In."], "caution": "Some of these results are doubtful; see the notes after them.", "structure": {"cell": {"a": 3.452, "c": 5.921}, "sites": [["Sc", "1a", 0, 0, 0], ["Pt", "2h", 0.5, 0.5, 0.2478], ["In", "1b", 0, 0, 0.5]], "relaxed_in": "r²SCAN", "before_relaxation": {"source": "a calculated one from the Alexandria database", "space_group": "Pmmm", "cell": {"a": 3.412, "b": 3.541, "c": 5.959}, "sites": [["Sc", "1a", 0, 0, 0], ["Pt", "2t", 0.5, 0.5, 0.2456], ["In", "1c", 0, 0, 0.5]]}}, "values": {"formation_energy_eV_per_atom": -0.979, "energy_above_hull_meV_per_atom": 43, "cohesive_energy_eV_per_atom": 5.43, "band_gap_eV": 0.0, "states_at_fermi_level_per_eV_per_atom": 0.41, "unenhanced_sommerfeld_coefficient_mJ_per_K2_per_mol_of_atoms": 0.96, "density_g_per_cm3": 12.94, "volume_Å3_per_atom": 17.64, "magnetic_order": "none", "formation_energy_with_spin_orbit_eV_per_atom": -0.943, "band_gap_with_spin_orbit_eV": 0.0, "states_at_fermi_level_with_spin_orbit_per_eV_per_atom": 0.43, "dimensions_of_bonding": 3, "is_polar": false, "nearest_neighbours_Å": {"Sc–Pt": 2.85, "Pt–In": 2.86}, "neighbours": {"Sc": "8 Pt at 2.85 Å, 2 In at 2.96 Å and 4 Sc at 3.45 Å", "Pt": "4 Sc at 2.85 Å, 4 In at 2.86 Å and 2 Pt at 2.93 and 2.99 Å", "In": "8 Pt at 2.86 Å and 2 Sc at 2.96 Å"}, "shortest_distances_of_other_pairs_Å": {"In–In": 3.45}, "lowest_mixture_of_other_formulas": [{"formula": "Sc2Pt3In", "space_group": "P-3m1", "share_of_atoms": 0.5, "formation_energy_eV_per_atom": -1.127, "structure_is_from": "our own calculations"}, {"formula": "PtIn2", "space_group": "Fm-3m", "share_of_atoms": 0.25, "formation_energy_eV_per_atom": -0.608, "structure_is_from": "the Materials Project"}, {"formula": "ScPt2", "space_group": "I4_1/amd", "share_of_atoms": 0.25, "formation_energy_eV_per_atom": -1.218, "structure_is_from": "Alexandria"}], "energy_above_that_mixture_meV_per_atom": 41}, "notes_on_the_results": {"notes": ["DFT reaches this structure both by itself and after a learned potential has taken the relaxation's first steps. No distortion of lower symmetry was looked for, except any that an order of spins or orbitals brings, so the crystal may be unstable against one.", "The crystal's relaxation began in space group Pmmm with 4 atoms in the primitive cell, and ended within 0.03 Å of the higher symmetry of space group P4/mmm.", "The crystal lies 43 meV per atom above another structure of this formula, one from our own calculations in space group Pmma. That structure has a formation energy of −1.022 eV per atom and 17.3 Å³ per atom, and is listed with 16 atoms in its primitive cell. On its own mesh of k-points, that structure's gap is zero in r²SCAN.", "Another structure of this formula, one from the Materials Project in space group Fm-3m, lies 32 meV per atom below the crystal.", "No lower state came from starting with parallel spins."]}, "run_times": {"relaxation_and_ground_state": ["The learned potential PET-MAD, first guess at the structure, which DFT may not use (4 atoms): 19 s on 4 vCPUs (AMD EPYC).", "Our DFT code, r²SCAN single point, 5 runs (4 atoms): from 11 s (120 k-points, spin-polarised) to 18 s (400 k-points, spin-polarised, light settings) on 4 vCPUs (Intel Xeon), summing to 68 s.", "Our DFT code, r²SCAN relaxation, 2 runs (4 atoms): 15 s (192 k-points, 5 steps) and 39 s (540 k-points, 9 steps) on 4 vCPUs (Intel Xeon).", "Our DFT code, r²SCAN relaxation (4 atoms, 2,912 k-points, 5 steps): 14 s on 16 vCPUs (Intel Xeon).", "Our DFT code, r²SCAN single point with band energies (4 atoms, 630 k-points, bands at 496 k-points): 26 s on 4 vCPUs (Intel Xeon).", "Our DFT code, r²SCAN single point with density of states (4 atoms, 1,944 k-points): 39 s on 4 vCPUs (Intel Xeon).", "Our DFT code, r²SCAN+SOC single point with density of states (4 atoms, 1,944 k-points): 15 s on 16 vCPUs (Intel Xeon).", "Together these used 21 vCPU-minutes."]}}